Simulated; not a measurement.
{"what": "Modifying a surface, as before an etch: N replaced by 3 F, on bare VN(100)", "coverage": "4 exchanges in the cell, which is 6.0 per nm², or 1/2 for each (1×1) cell of the unreconstructed face", "series": "The coverage changes, through 1, 2, 4 and 6 in the cell.", "method": "Plane-wave PAW DFT in our DFT code, with a smooth cutoff centred on 570 eV, a shifted 4×4 mesh, a dipole correction, and Gaussian smearing of 0.2 eV, extrapolated to zero. Slabs and gases were relaxed in r²SCAN+rVV10. RPBE and rev-vdW-DF2 are single points on the r²SCAN+rVV10 structures and lattice, and of those only rev-vdW-DF2 has dispersion. The cell keeps the untreated lattice, so a modified layer can be strained. Energies have no zero-point, thermal or spin–orbit terms, and none is a barrier. Each slab's energy had a search for lower electronic states, spin-polarised ones included. Each gas is the lowest of a few shapes, in each functional's own lowest spin, which needn't be the measured ground state.", "starting_surface": "V₃₂N₃₂, over 67.0 Å². The slab was cut from the bulk crystal, with 4 atomic layers. The lowest 2 are held at the bulk's places.", "search": "Basin hopping with short anneals, on the learned potentials PET-MAD-XS and PET-MAD-S (1.6), which have no spin, tried 14,264 structures, with the added atoms on the surface, in its bonds and beneath it. From the lowest, 200 more were tried on another learned potential. The lowest structures on like materials and with other added elements were also tried here, first on a learned potential. The surface's own atoms could move, but none was added or lost beyond the exchange, which fixes only the net composition. A structure didn't count if a molecule had come off, if two like added atoms had bonded, if one lay among the held atoms, or if it stood over 6 Å above the starting top. DFT calculated 20 of them and relaxed 6, with PET-MAD-S choosing the optimiser's steps. The lowest in this cell needn't be the real surface's form, nor one that it can reach.", "known_errors": "This surface's values haven't been checked against measurements. On elemental metals, r²SCAN+rVV10 overbound 14 measured adatoms by a mean 12% of their bonds (0.41 eV), and RPBE erred by 5%. Against nine measured enthalpies of reactions among main-group gases, the bare electronic energies were off by a mean 2% (0.16 eV) in r²SCAN+rVV10, 8% in RPBE, 5% in rev-vdW-DF2 and 2% in HSE06. Against four of tungsten's fluorides, which also lack spin–orbit coupling, r²SCAN+rVV10 overbound by a mean 7% (0.9 eV). Removal energies haven't been checked against measurements, and aren't etch rates. They can jump by several eV between coverages, with how well the hole heals. Of about 1,600 whose remaining atoms another calculation also reached, a fifth were over 10% lower with the rest in its lowest known form. RPBE's removal energies can be far below the others'. In one test each on Si, TiN and HfO₂, relaxing the slabs in RPBE at its own volume raised them by 1, 5 and 19% (up to 0.65 eV), which closed under a fifth of that difference. A second search, twice as hard and from another seed, ended over 0.05 eV a cell above or below the first in 3 of 78 plain overlayers, and in 33 of 76 rebuilt layers. Those 33 differed by a median 3% of the mean reaction energy (0.04 eV), and four by over 10%. On the same structures and one k-point, VASP differed from our DFT code by a mean 0.7% in both 173 reaction energies (0.01 eV) and 100 removal energies (0.03 eV). Lower structures can still have been missed. A rebuilt layer's shift of levels depends on the structure that its search ended in, which all the methods share. In 76 such layers a second search moved it by a mean 22% (0.24 eV) in r²SCAN+rVV10, and by up to 2 eV, with a change of sign. It moved 78 plain overlayers' shifts by a mean 4%, and seven of those by 0.05 to 0.5 eV. ", "doubts": ["Some of these results are doubtful; see the notes after them."], "lowest_structure_in_r²SCAN+rVV10": "Back bonds broken in the cell, besides those of the atoms that were exchanged: 2. Added atoms that lie beneath a neighbour: 0. Atoms other than H, N, O, S and halogens that lie over 1.2 Å from the starting places that they best match: 2 V (up to 3.3 Å; 2 lifted by over 1.5 Å, and at most 2.6).", "reaction_energies_eV (negative is downhill)": [{"reaction": "N(surface) + 3 HF(g) → 3 F(surface) + NH₃(g)", "mean_from_the_starting_surface": {"r²SCAN+rVV10": -3.28, "RPBE": -1.8, "rev-vdW-DF2": -1.98}, "methods_on_its_sign": "they agree", "mean_from_2_to_4_in_the_cell": {"r²SCAN+rVV10": -3.34, "RPBE": -1.93, "rev-vdW-DF2": -1.97}}, {"reaction": "N(surface) + 3/2 F₂(g) → 3 F(surface) + 1/2 N₂(g)", "mean_from_the_starting_surface": {"r²SCAN+rVV10": -10.72, "RPBE": -9.09, "rev-vdW-DF2": -9.27}, "methods_on_its_sign": "they agree"}], "taking_off_an_atom": {"about": "The energy to take one atom of the surface into the gas, alone or with ligands from within 5 Å. PET-MAD-S ranked up to 12 unlike atoms that have enough within that reach, mostly with only their own and the nearest others, and DFT relaxed what the easiest of those left behind. That had no further search, so each value is an upper bound on its reaction's energy in this cell. A lone atom was taken from a modified site. Bonds and moves are net changes, since a like atom can drop into the hole. Only these products were tried.", "from_this_surface": [{"leaves_as": "VF(g)", "its_unpaired_electrons_in_r²SCAN+rVV10": 4, "energy_eV": {"r²SCAN+rVV10": 5.69, "RPBE": 3.96, "rev-vdW-DF2": 4.56}, "methods_on_the_sign": "they agree", "bonds_cut": {"V–F": 3, "V–N": 1}, "its_ligands": "It had 1 of its 1 ligand already.", "atoms_tried": 8, "largest_move_of_the_rest_Å": 1.55, "doubts": ["Some of these results are doubtful; see the notes after them."], "notes_on_the_results": {"doubts": ["In r²SCAN+rVV10 the program warned of: unconfirmed state.", "In RPBE the program warned of: unconfirmed state.", "In rev-vdW-DF2 the program warned of: unconfirmed state."]}}, {"leaves_as": "VF₅(g)", "its_unpaired_electrons_in_r²SCAN+rVV10": 0, "energy_eV": {"r²SCAN+rVV10": 5.71, "RPBE": 2.22, "rev-vdW-DF2": 3.38}, "methods_on_the_sign": "they agree", "bonds_cut": {"V–F": 7, "V–N": 1}, "its_ligands": "It had 4 of its 5 ligands, and took 1 from other atoms.", "atoms_tried": 8, "largest_move_of_the_rest_Å": 1.91, "doubts": ["Some of these results are doubtful; see the notes after them."], "notes_on_the_results": {"doubts": ["In r²SCAN+rVV10 the program warned of: unconfirmed state.", "In RPBE the program warned of: unconfirmed state."]}}, {"leaves_as": "NF₃(g)", "its_unpaired_electrons_in_r²SCAN+rVV10": 0, "energy_eV": {"r²SCAN+rVV10": 14.67, "RPBE": 11.96, "rev-vdW-DF2": 12.58}, "methods_on_the_sign": "they agree", "bonds_cut": {"V–F": 6, "V–N": 5}, "net_bonds_gained_by_the_rest": {"V–N": 1, "V–F": 2}, "its_ligands": "It had none of its 3 ligands, and took 3 from other atoms.", "atoms_tried": 4, "largest_move_of_the_rest_Å": 2.33, "doubts": ["Some of these results are doubtful; see the notes after them."], "notes_on_the_results": {"doubts": ["In r²SCAN+rVV10 the program warned of: unconfirmed state.", "In RPBE the program warned of: unconfirmed state."]}}], "from_the_starting_surface": [{"leaves_as": "V(g)", "its_unpaired_electrons_in_r²SCAN+rVV10": 5, "energy_eV": {"r²SCAN+rVV10": 7.63, "RPBE": 6.79, "rev-vdW-DF2": 8.02}, "methods_on_the_sign": "they agree", "bonds_cut": {"V–N": 5}, "atoms_tried": 1, "largest_move_of_the_rest_Å": 0.19, "doubts": ["Some of these results are doubtful; see the notes after them."], "with_the_rest_in_its_lowest_known_form": {"about": "Another calculation reached a lower structure of the remaining atoms, by taking VBr₄ off the surface with added Br (4 in the cell). Getting there from this one may take several hops, which weren't calculated, or only another order of the spins.", "energy_eV": {"r²SCAN+rVV10": 7.47, "RPBE": 6.84, "rev-vdW-DF2": 8.05}, "doubts": ["Some of these results are doubtful; see the notes after them."], "notes_on_the_results": {"doubts": ["It's magnetic in r²SCAN+rVV10 (34.9 μB over all atoms) but hardly or not at all in rev-vdW-DF2, so that may be r²SCAN's known excess of magnetism.", "In r²SCAN+rVV10 the program warned of: unconfirmed state.", "In RPBE the program warned of: unconfirmed state.", "In rev-vdW-DF2 the program warned of: unconfirmed state."]}}, "notes_on_the_results": {"doubts": ["It's magnetic in r²SCAN+rVV10 (34.2 μB over all atoms) but hardly or not at all in rev-vdW-DF2, so that may be r²SCAN's known excess of magnetism.", "In r²SCAN+rVV10 the program warned of: unconfirmed state.", "In RPBE the program warned of: unconfirmed state.", "In rev-vdW-DF2 the program warned of: unconfirmed state."]}}]}, "the_modified_layer": {"about": "All in r²SCAN+rVV10, as means over each group. For the surface's own atoms, two numbers are the values before and after the modification. Bonds are judged by distance. A back bond joins two of the starting surface's atoms, other than H and terminal groups, and counts as broken once it's 25% longer or another atom has gone into it. ICOHP (more negative for a stronger covalent bond, and not a bond energy) and the bond order ICOBI come from our DFT code's own, still provisional projection, and compare only between bonds of the same elements. Bader's charges are left out where their basins are in doubt. Löwdin's depend on the projection, and show only trends.", "added_atoms": [{"atoms": "6 F, bonded to 2 V", "height_over_those_Å": 0.84, "Bader_charge_e": -0.71, "Löwdin_charge_e": -0.5, "F–V": {"length_Å": 1.96, "range_Å": [1.9, 2.0], "ICOHP_eV": -3.07, "ICOBI": 0.38}}, {"atoms": "2 F, bonded to 4 V", "height_over_those_Å": 0.53, "Bader_charge_e": -0.8, "Löwdin_charge_e": -0.54, "F–V": {"length_Å": 2.182, "range_Å": [2.14, 2.23], "ICOHP_eV": -1.66, "ICOBI": 0.17}}, {"atoms": "2 F, bonded to 1 V", "height_over_those_Å": 1.02, "Bader_charge_e": -0.63, "Löwdin_charge_e": -0.46, "F–V": {"length_Å": 1.755, "ICOHP_eV": -5.61, "ICOBI": 0.85}}, {"atoms": "2 F, bonded to 3 V", "height_over_those_Å": 0.61, "Bader_charge_e": -0.77, "Löwdin_charge_e": -0.54, "F–V": {"length_Å": 2.106, "range_Å": [2.06, 2.16], "ICOHP_eV": -2.12, "ICOBI": 0.22}}], "lowest_and_highest_added_atom_over_the_starting_top_Å": [-0.19, 4.1], "mean_distance_to_the_nearest_like_added_atom_Å": {"F": 2.76}, "the_surface's_atoms": [{"atoms": "4 V, bonded to 1 F of the added atoms", "rise_Å": -0.11, "Bader_charge_e": [1.63, 1.7], "change_of_Löwdin_charge_e": 0.09, "size_of_the_Hirshfeld_moment_μB": [1.18, 1.29], "back_bonds_an_atom": {"before": 6.0, "kept": 5.0, "lost_in_the_exchange": 1.0}, "kept_back_bonds": {"to": "N", "length_Å": [2.067, 2.046], "ICOHP_eV": [-3.07, -3.31], "ICOBI": [0.413, 0.469]}}, {"atoms": "2 V, bonded to 2 F of the added atoms", "rise_Å": 0.13, "Bader_charge_e": [1.71, 1.72], "change_of_Löwdin_charge_e": 0.06, "size_of_the_Hirshfeld_moment_μB": [0.84, 1.32], "back_bonds_an_atom": {"before": 5.0, "kept": 4.0, "lost_in_the_exchange": 1.0}, "kept_back_bonds": {"to": "N", "length_Å": [2.029, 2.042], "ICOHP_eV": [-3.55, -3.3], "ICOBI": [0.578, 0.496]}}, {"atoms": "4 V, bonded to 3 F of the added atoms", "rise_Å": 0.12, "Bader_charge_e": [1.7, 1.79], "change_of_Löwdin_charge_e": 0.13, "size_of_the_Hirshfeld_moment_μB": [1.08, 1.41], "back_bonds_an_atom": {"before": 5.0, "kept": 3.0, "lost_in_the_exchange": 2.0}, "kept_back_bonds": {"to": "N", "length_Å": [2.019, 1.972], "ICOHP_eV": [-3.59, -3.98], "ICOBI": [0.581, 0.63]}}, {"atoms": "2 lifted V, bonded to 4 F of the added atoms", "rise_Å": 2.38, "Bader_charge_e": [1.71, 2.0], "change_of_Löwdin_charge_e": 0.51, "size_of_the_Hirshfeld_moment_μB": [0.84, 1.79], "back_bonds_an_atom": {"before": 5.0, "kept": 1.0, "broken": 1.0, "lost_in_the_exchange": 3.0}, "kept_back_bonds": {"to": "N", "length_Å": [2.057, 2.211], "ICOHP_eV": [-3.43, -2.08], "ICOBI": [0.548, 0.334]}}], "broken_back_bonds_in_the_cell": 2, "the_cell's_net_and_summed_absolute_moments_μB": {"before": [5.45, 36.8], "after": [1.84, 40.9]}}, "levels_eV": {"work_function_before_and_after": {"r²SCAN+rVV10": [3.64, 5.67], "RPBE": [3.5, 5.06], "rev-vdW-DF2": [4.04, 5.4]}, "its_change": {"r²SCAN+rVV10": 2.02, "RPBE": 1.56, "rev-vdW-DF2": 1.36}}, "other_structures": {"others_that_r²SCAN+rVV10_relaxed_to_within_0.01_to_0.2_eV_a_cell": 2, "some_with_other_sites_or_bonds (which needn't be the next lowest)": [{"r²SCAN+rVV10_energy_above_this_one_eV_a_cell": 0.23, "added_atoms": "4 F bonded to 3 V; 3 F bonded to 1 V; 3 F bonded to 2 V; 2 F bonded to 4 V. Broken bonds of the surface's own: 3. New ones: 1."}, {"r²SCAN+rVV10_energy_above_this_one_eV_a_cell": 4.59, "added_atoms": "8 F bonded to 1 V; 4 F bonded to 5 V. Broken bonds of the surface's own: 0."}]}, "structure": {"about": "Relaxed in r²SCAN+rVV10, in Cartesian Å, and without its 32 deepest atoms.", "cell": [[8.183, 0.0, 0.0], [0.0, 8.183, 0.0], [0.0, 0.0, 26.0]], "added": ["F 6.10 3.98 12.45", "F 4.11 8.07 10.65", "F 5.87 5.86 10.27", "F 0.38 8.15 10.27", "F 8.05 4.10 10.25", "F 2.27 1.86 10.24", "F 2.22 6.18 10.19", "F 5.89 2.22 10.19", "F 6.15 0.02 8.26", "F 2.05 4.11 8.24", "F 4.07 6.15 8.16", "F 4.10 2.09 8.15"], "others": ["V 6.19 4.04 10.70", "V 2.38 8.12 10.34", "N 6.11 4.10 8.33", "N 2.10 0.02 8.32", "N 0.02 2.07 8.31", "N 8.14 6.15 8.30", "V 0.11 0.01 8.30", "V 6.16 5.97 8.30", "V 1.99 1.94 8.26", "V 1.93 6.29 8.25", "V 8.08 4.12 8.25", "V 6.25 2.24 8.25", "V 2.14 8.18 6.28", "V 6.05 4.08 6.27", "N 6.13 2.04 6.27", "N 2.06 6.12 6.26", "V 0.00 6.16 6.26", "V 8.17 2.03 6.26", "N 6.15 6.12 6.20", "N 8.17 0.00 6.19", "N 0.02 4.09 6.19", "N 2.04 2.02 6.18", "N 4.10 8.18 6.14", "N 4.09 4.08 6.14", "V 4.11 6.13 6.10", "V 4.08 2.04 6.10", "V 6.06 8.16 6.08", "V 2.14 4.07 6.06"]}, "notes_on_the_results": {"doubts": ["In r²SCAN+rVV10 the program warned of: unconfirmed state.", "In RPBE the program warned of: unconfirmed state.", "In rev-vdW-DF2 the program warned of: unconfirmed state.", "Of the starting surface: It's magnetic in r²SCAN+rVV10 (36.8 μB over all atoms) but hardly or not at all in rev-vdW-DF2, so that may be r²SCAN's known excess of magnetism.", "Of the starting surface: In r²SCAN+rVV10 the program warned of: unconfirmed state.", "Of the starting surface: In RPBE the program warned of: unconfirmed state.", "Of the starting surface: In rev-vdW-DF2 the program warned of: unconfirmed state."]}, "run_times": ["r²SCAN+rVV10 relaxation of the starting surface in our DFT code, with other functionals' single points (64 atoms): 5,488 s on 16 vCPUs (AMD EPYC).", "r²SCAN+rVV10 relaxations of a gas in our DFT code, with other functionals' single points, 8 runs (1 to 6 atoms): 56 to 2,830 s each on 8 vCPUs (AMD EPYC, AMD EPYC 9755).", "relaxations with the treatment undone, on the learned potential PET-MAD-S (1.6): 119 s on 32 vCPUs (Intel Xeon 6975P-C).", "r²SCAN+rVV10 relaxations of the surfaces that products leave behind, in our DFT code, with other functionals' single points, 2 runs (63 to 66 atoms): 2,286 to 14,892 s each on 32 vCPUs (AMD EPYC, AMD EPYC 9755).", "basin hopping on the learned potentials PET-MAD-XS and PET-MAD-S (1.6), 2 runs (72 atoms): 1,502 to 1,537 s each on 16 vCPUs (AMD EPYC).", "random changes to structures, with no calculation: 8 s on 4 vCPUs (AMD EPYC).", "relaxations with a learned potential, and not DFT, 3 runs (72 atoms): 1 to 26 s each on one shared H100.", "r²SCAN+rVV10 relaxations of a coverage's candidates in our DFT code, with other functionals' single points (72 atoms): 10,843 s on 32 vCPUs (AMD EPYC).", "a look for atoms to remove, on the learned potential PET-MAD-S (1.6): 43 s on 32 vCPUs (AMD EPYC 9755)."]}